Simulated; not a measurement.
{"formula": "U2Co2Al", "space_group": "P4/mbm", "property": "surface energy and work function", "of": {"face": "(1 1 0)", "terminations": ["half a plane of Co, with U at 0.23 Å beneath it as cut", "half a plane of Co, with U2Co2 at 1.40 Å beneath it as cut"]}, "method": {"name": "r²SCAN on a slab", "program": "dft", "known_error": "In our r²SCAN tests on four faces of Fe and Ni, work functions were 0.25 to 1.0 eV too low, and Fe's mean surface energy matched measurement; other magnets' are untested."}, "notes": ["The slab was started in the crystal's magnetic order, and no other was tried at the face.", "Its f electrons can settle in other orbitals than the crystal's, which isn't checked directly. In our tests that moved a metal's surface energy by about 0.1 J/m², and made an oxide's far too high.", "The surface stress is rough: in our test on one face of a metal, it went from 0.8 to 1.9 N/m with the mesh and the thickness.", "The moments are sizes, for each element's outermost atoms, however deep those lie. Each is within a sphere whose radius is about 0.4 of its atom's shortest bond, so a change in that bond at the face changes the value by that alone.", "The cut leaves half of one plane on each side, and a face that ends in a whole plane can have very different values.", "The slab's two sides differ, so its energy and stress are their means, and any pair of numbers is in the order of the terminations.", "The slab is bare and stoichiometric. A learned potential (PET-OMat) chose its cut and starting positions, from which r²SCAN relaxed it, with its middle held. A reconstruction may have been missed, and no other thickness was tried.", "The values leave out spin–orbit coupling.", "The remaining notes are on the crystal's structure and ground state.", "r²SCAN puts the magnetic metals Cr, Fe and Co too low in energy beside many of their compounds, so one that has been made can seem unstable, most of all where that element is among its competing phases.", "A partly filled 5f shell has several states in r²SCAN, and a calculation can end in one that is up to 0.1 eV per atom above the lowest, with another gap and another ranking of the magnetic orders. In our tests, r²SCAN's volumes for metals with moments on uranium ran from 4% too small to 7% too large.", "DFT can miss strong correlation in the 5f bands of uranium, so the real states at the Fermi level may be quite different.", "r²SCAN can give a metal moments that are too large, or that the real one lacks, and can choose the wrong order."], "caution": "The crystal's structure or ground state is in some doubt; see the notes after the results.", "structure": {"cell": {"a": 6.923, "c": 3.584}, "sites": [["U", "4g", 0.1665, 0.6665, 0], ["Co", "4h", 0.3572, 0.8572, 0.5], ["Al", "2b", 0, 0, 0.5]], "relaxed_in": "r²SCAN", "starting_structure": "a calculated one from the Materials Project", "slab": {"atoms": 60, "thickness_A": 14.7, "surface_cell": {"a": 7.17, "b": 9.79, "gamma": 90.0}}}, "values": {"mean_surface_energy_J_per_m2": 1.7, "work_function_eV": [3.24, 4.0], "mean_tensile_surface_stress_averaged_over_directions_N_per_m": 1.4, "outer_atoms_move_out_from_slab_middle_A": [{"Co": -0.26}, {"Co": -0.69}], "moment_within_spheres_of_topmost_atoms_μB": [{"Co": 0.65, "U": 2.28}, {"Co": 0.93, "U": 2.0}], "their_moment_within_spheres_in_the_crystal_μB": [{"Co": 0.63, "U": 1.59}, {"Co": 0.63, "U": 1.59}]}, "ground_state": {"method": "r²SCAN", "program": "dft", "energy_above_hull_meV_per_atom": 118, "magnetic_order": "ferrimagnetic"}, "notes_on_the_results": {"notes": ["The cut breaks 20.0 U–Co (2.59 to 2.80 Å), 11.4 U–Al (3.14 Å), 8.6 Co–Al (2.66 Å), 2.9 U–U (3.26 Å) and 1.4 Co–Co (2.80 Å) bonds per nm², for the two new faces together.", "Another cut of this face gives 1.69 J/m², as the mean of its two sides.", "Another cut of this face gives 1.81 J/m².", "The remaining notes are on the crystal's structure and ground state.", "The ground state's moments on uranium are the spins alone, without the orbital moments that spin–orbit coupling brings. The real moments on uranium, and their order, may be quite different, and in many such metals they vanish.", "Spin–orbit coupling takes the ground state's density of states at the Fermi level from 0.82 to 1.12 per eV per atom. So large a change may come from a sharp peak, and is then unreliable."]}, "run_times": {"this_property": ["The learned potential PET-OMat, first guess at the structure, which DFT may not use (10 atoms): 15 s on 4 vCPUs (AMD EPYC).", "The learned potential PET-OMat, screening and relaxations of candidate slabs, 3 runs (at most 96 atoms): from 41 s (1 face) to 2.5 min (12 faces) on 16 vCPUs, summing to 4.2 min.", "r²SCAN relaxation in a fixed cell, 6 runs (spin-polarised, cell with vacuum): from 3.2 min (40 atoms, 33 k-points, 7 steps) to 8.9 min (50 atoms, 24 k-points, 6 steps) on 16 vCPUs, summing to 32 min.", "r²SCAN single point, 11 runs (spin-polarised): from 52 s (10 atoms, 1,280 k-points) to 6.7 min (60 atoms, 48 k-points, cell with vacuum) on 16 vCPUs, summing to 34 min.", "Together these used 19 vCPU-hours.", "These runs were for 6 cuts of its faces together."]}}